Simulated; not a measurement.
{"formula": "VW7", "space_group": "P4/mmm", "property": "Bader charges", "method": {"name": "r²SCAN, with Bader's analysis of the density", "program": "our DFT code", "known_error": "In our tests on over 100 crystals, our DFT code's and VASP's mean charges of an element differed by 0.01 e in the median, and by about 0.3 e at most, in perchlorates, where our DFT code's match a calculation with all the electrons."}, "notes": ["Sites are numbered by element in the order of the structure's list, and are given only where an element's atoms differ by 0.05 e or more.", "A Bader charge is not an oxidation state: in a salt it's usually smaller, and in an alloy it also counts how the atoms share the space.", "Our own script averages the atoms' charges, and gives any maximum of the density on a bond between two like atoms of a non-metal or metalloid to those atoms.", "Electrons between the atoms, as in an electride, count as an atom's unless the density has a maximum there.", "The values leave out spin–orbit coupling."], "values": {"mean_charges_e": {"V": 0.89, "W": -0.13}, "charges_of_unlike_sites_e": {"W1": -0.06, "W2": -0.19, "W3": 0.0, "W4": -0.16}, "mean_basin_volumes_Å3": {"V": 10.1, "W": 16.4}}, "structure": {"cell": {"a": 4.449, "c": 6.296}, "sites": [["V", "1a", 0, 0, 0], ["W", "1b", 0, 0, 0.5], ["W", "1c", 0.5, 0.5, 0], ["W", "1d", 0.5, 0.5, 0.5], ["W", "4i", 0, 0.5, 0.2473]], "relaxed_in": "r²SCAN", "starting_structure": "a calculated one from the Open Quantum Materials Database"}, "ground_state": {"method": "r²SCAN", "program": "our DFT code", "energy_above_hull_meV_per_atom": 0, "magnetic_order": "none"}, "run_times": {"this_property": ["Our DFT code, r²SCAN single point with Bader charges (8 atoms, 720 k-points): 41 s on 4 vCPUs (AMD EPYC)."]}}